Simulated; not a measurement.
{"material": "amorphous SiO₂/largely crystalline HfO₂ with an oxide layer of 50% Nb and 50% Tb", "family": "dipole layers between amorphous silica and largely crystalline hafnia", "design": {"dopant": "Nb", "codopant": "Tb", "share": 50}, "added_cations_1e14_per_cm2": {"Nb": 3.63, "Tb": 3.63}, "method": "Learned potentials made this structure. NEP89 quenched the two films, and PET-MAD relaxed them, and then, with every mass set to 25 u, melted the middle of the stack at 5000 K, held it at 3200 K for 4.5 ps, cooled it to 1400 K in 9 ps and then to 100 K, and relaxed it. r²SCAN in our DFT code at 500 eV (PAW, Γ point, dipole correction) then relaxed it for up to 12 steps, towards 0.12 eV/Å. Atoms tagged 0 stayed where the potentials put them, and those tagged 2 moved as one body. The undoped stacks' and crystalline oxides' values were calculated beforehand in our DFT code, with the same PAW files. A threshold shift is the vacuum step of a blank, which is the same stack with a layer of HfO₂, less this stack's. The learned potential is poor for open 4f shells, so it melted Y in place of Tb, and only the DFT relaxation tells the two apart. There Tb is trivalent, with its 4f electrons held in the core, so their levels are left out of the gap.", "check_against_measurements": "This method missed its check: for six elements, differences between mean shifts were 0.32 V off, where 0.25 was allowed and predicting no change gives 0.44. That supports a large change's direction, and not its size. The other quantities are unchecked. No measured shift was compared for Nb. No measured shift was compared for Tb.", "limits": "There is no silicon channel, gate metal or fixed charge, and the layer was put at the interface by hand. The potentials have no explicit long-range electrostatics. PET-MAD's energies favour large dipoles more than r²SCAN's do, so it probably exaggerates differences between layers. The slab's free faces can set its gap. The melt's height is fixed by an assumed volume for each oxide, which the added thickness mostly repeats.", "note": "This is one small glass. Its step scatters from glass to glass by 0.6 to 1.2 V, depending on the layer, so only the mean of many is a prediction. A state's shares are as our DFT code divides it among the atoms, and another division would give other shares.", "caution": "Some of these results are doubtful; see the notes after them.", "zero_of_the_shifts": "The blank only adds HfO₂ to HfO₂, which should shift nothing, yet its vacuum step lies 0.26 ± 0.05 V from that of the stack with no layer, for an unknown cause. So the zero of these shifts is unsure by about that much, and those from the blank were mostly more negative than the measured ones. This layer's mean shift is negative from the blank and positive from the stack with no layer, so the calculation doesn't show which way it moves a threshold.", "threshold_shift_of_all_cells_V": {"mean": -0.138, "standard_error": 0.072, "cells": 128, "mean_from_the_stack_with_no_layer": 0.127}, "r2SCAN": {"vacuum_step_hafnia_less_silica_eV": -1.213, "slab_gap_eV": 3.704, "highest_filled_state_shares": {"O": 0.94, "Si": 0.0, "Hf": 0.03, "Nb": 0.0, "Tb": 0.02}, "lowest_empty_state_shares": {"O": 0.31, "Si": 0.01, "Hf": 0.01, "Nb": 0.65, "Tb": 0.02}, "threshold_shift_V": 0.158, "largest_force_left_eV_per_angstrom": 0.119, "dopants": {"Nb": {"effective_coordination_number": 4.3, "oxygen_bond_angstrom": 1.889, "share_of_its_oxygens_on_Si": 0.29, "share_of_its_oxygens_on_Hf": 0.41}, "Tb": {"effective_coordination_number": 6.23, "oxygen_bond_angstrom": 2.341, "share_of_its_oxygens_on_Si": 0.22, "share_of_its_oxygens_on_Hf": 0.5}}, "Si_O_Si_bridges": 44, "oxygens_on_one_Si": 8, "O_O_bonds": 0}, "structure_from_the_learned_potentials": {"cell_angstrom": [10.5, 10.5, 30.0], "elements": "O Si O O O Si Si Si Si O O Si O O Si O O Si O O O Si O O O O O Si Si Si O O O O O Si O Si O Si O O O Si Si O O O Si Si O O Si O Si O O O O O O Si O O Si O O O O O O Si Hf O O Hf O Hf O Hf O O Hf O Hf O O O O O Hf Hf Hf O O Hf O O O Hf O Hf O Hf O O O O Hf Hf Hf Hf O Hf O O O Hf O O O O O Hf O Hf O O O O Hf O O O O Hf O O O O O Hf O O Nb O O O O Tb O O Tb O Nb O O Tb Nb O O O O O O Nb Tb O", "tags": "000101101000011110101101111000110100010111000001100111101000011001010111222211211122221111112221221122221111221112222112212122111112211121222211111111111111111111111111", "positions_angstrom": [[9.705, 2.914, 5.502], [5.353, 4.503, 6.913], [2.316, 9.972, 6.027], [6.223, 3.734, 10.823], [0.91, 6.389, 7.843], [9.947, 5.529, 13.806], [1.655, 0.818, 14.494], [0.956, 6.766, 6.244], [0.016, 7.197, 11.187], [6.154, 0.969, 8.108], [7.594, 1.298, 5.94], [10.492, 2.656, 8.652], [0.578, 3.699, 7.557], [7.635, 8.743, 10.428], [5.062, 2.723, 11.326], [1.344, 7.146, 10.247], [1.965, 10.029, 10.572], [9.18, 1.547, 6.279], [5.454, 9.94, 10.1], [6.654, 5.392, 6.534], [3.111, 5.233, 15.197], [1.608, 9.414, 12.051], [1.204, 1.643, 9.03], [0.195, 8.617, 11.938], [6.254, 9.658, 12.572], [5.715, 2.109, 12.707], [4.894, 2.914, 18.932], [7.882, 5.614, 7.539], [3.874, 9.891, 6.564], [2.011, 6.292, 9.028], [1.174, 3.476, 11.738], [6.527, 6.294, 10.227], [5.508, 2.968, 6.396], [2.501, 5.697, 12.387], [10.183, 0.298, 5.929], [0.75, 9.684, 6.492], [4.953, 0.424, 5.861], [7.778, 7.287, 9.809], [9.308, 1.839, 7.877], [2.438, 4.428, 11.388], [9.965, 0.15, 10.186], [3.761, 3.574, 11.713], [0.666, 5.363, 5.42], [6.073, 1.426, 6.543], [3.725, 6.947, 6.726], [9.153, 5.271, 6.694], [5.13, 4.514, 8.534], [2.314, 4.875, 9.808], [0.228, 2.856, 12.885], [10.303, 4.247, 6.236], [4.221, 5.457, 6.268], [9.606, 2.792, 10.049], [0.913, 0.098, 9.462], [7.633, 0.845, 10.957], [6.335, 4.78, 9.627], [3.804, 10.355, 8.128], [3.957, 8.198, 18.424], [2.442, 7.147, 5.79], [4.506, 8.368, 6.489], [0.769, 9.697, 8.126], [0.193, 8.203, 6.026], [6.745, 9.931, 11.086], [4.484, 0.712, 17.49], [7.91, 7.113, 8.19], [4.909, 0.551, 9.077], [2.78, 8.517, 12.752], [7.689, 4.542, 8.76], [4.557, 1.785, 10.088], [3.37, 6.848, 8.322], [1.336, 0.112, 13.084], [9.245, 6.834, 10.294], [9.165, 1.394, 10.843], [0.915, 6.576, 24.141], [0.906, 2.574, 22.573], [0.914, 5.1, 22.757], [4.412, 1.322, 24.154], [0.297, 1.528, 18.356], [4.302, 2.623, 17.025], [2.664, 5.426, 24.573], [0.888, 2.36, 20.256], [5.659, 3.023, 15.601], [7.878, 3.579, 18.838], [6.162, 3.986, 23.047], [6.164, 0.174, 24.58], [0.911, 1.319, 24.153], [7.91, 10.353, 22.759], [2.583, 1.264, 20.146], [9.519, 1.224, 20.47], [2.694, 9.031, 20.962], [4.302, 4.8, 17.748], [6.07, 4.751, 19.025], [4.393, 1.962, 20.596], [7.913, 6.575, 24.144], [4.409, 7.823, 22.566], [0.912, 10.354, 22.752], [9.455, 4.998, 19.291], [2.661, 2.616, 24.528], [7.908, 2.576, 22.568], [0.787, 9.194, 18.713], [9.632, 10.329, 19.002], [6.165, 7.866, 24.521], [7.912, 1.324, 24.152], [4.414, 10.351, 22.764], [2.662, 3.984, 23.052], [9.535, 3.759, 20.935], [2.322, 6.61, 20.226], [4.966, 8.826, 16.152], [6.22, 1.084, 20.454], [6.162, 9.237, 23.049], [9.662, 9.24, 23.038], [9.881, 1.807, 16.516], [2.831, 4.985, 19.305], [6.483, 5.921, 17.061], [4.413, 6.57, 24.148], [2.656, 7.868, 24.518], [9.655, 2.62, 24.53], [7.908, 7.825, 22.559], [0.945, 8.06, 20.392], [2.818, 3.685, 20.869], [9.664, 5.431, 24.571], [4.412, 5.099, 22.758], [0.881, 4.106, 19.188], [9.663, 7.871, 24.508], [4.239, 7.813, 20.362], [4.409, 2.572, 22.568], [2.661, 9.237, 23.044], [7.838, 8.372, 16.234], [0.674, 0.459, 15.754], [9.917, 6.66, 20.274], [6.092, 8.557, 20.835], [7.978, 7.83, 20.429], [9.664, 0.176, 24.569], [6.163, 5.424, 24.572], [9.657, 9.112, 20.89], [7.965, 9.087, 18.889], [7.764, 2.354, 20.518], [2.658, 0.174, 24.572], [7.528, 6.044, 19.67], [7.912, 5.103, 22.756], [0.915, 7.825, 22.555], [6.16, 2.617, 24.522], [9.661, 3.988, 23.052], [6.204, 3.744, 20.929], [0.758, 5.814, 14.742], [6.643, 1.955, 14.435], [2.504, 7.943, 15.52], [8.492, 0.69, 17.46], [2.408, 3.023, 16.732], [8.382, 2.116, 14.994], [4.716, 9.362, 14.037], [8.612, 6.055, 14.554], [9.371, 6.144, 17.529], [4.321, 6.726, 16.564], [10.329, 6.171, 12.403], [1.511, 4.647, 16.238], [10.327, 3.771, 16.467], [6.246, 0.346, 15.114], [2.894, 9.668, 17.064], [8.079, 6.607, 16.324], [1.911, 5.838, 17.557], [9.723, 1.709, 12.343], [4.711, 5.87, 20.006], [1.198, 2.375, 14.133], [3.146, 0.416, 14.975], [9.752, 3.967, 13.519], [2.757, 6.79, 13.968], [6.521, 9.923, 17.25], [4.56, 7.046, 14.124]]}, "structure_after_r2SCAN": {"cell_angstrom": [10.5, 10.5, 30.0], "elements": "O Si O O O Si Si Si Si O O Si O O Si O O Si O O O Si O O O O O Si Si Si O O O O O Si O Si O Si O O O Si Si O O O Si Si O O Si O Si O O O O O O Si O O Si O O O O O O Si Hf O O Hf O Hf O Hf O O Hf O Hf O O O O O Hf Hf Hf O O Hf O O O Hf O Hf O Hf O O O O Hf Hf Hf Hf O Hf O O O Hf O O O O O Hf O Hf O O O O Hf O O O O Hf O O O O O Hf O O Nb O O O O Tb O O Tb O Nb O O Tb Nb O O O O O O Nb Tb O", "tags": "000101101000011110101101111000110100010111000001100111101000011001010111222211211122221111112221221122221111221112222112212122111112211121222211111111111111111111111111", "positions_angstrom": [[9.705, 2.914, 5.502], [5.353, 4.503, 6.913], [2.316, 9.972, 6.027], [6.213, 3.725, 10.821], [0.91, 6.389, 7.843], [9.896, 5.598, 13.762], [1.651, 0.838, 14.423], [0.956, 6.766, 6.244], [0.024, 7.245, 11.159], [6.154, 0.969, 8.108], [7.594, 1.298, 5.94], [10.492, 2.656, 8.652], [0.578, 3.699, 7.557], [7.634, 8.773, 10.347], [5.037, 2.718, 11.303], [1.35, 7.176, 10.224], [1.995, 10.042, 10.519], [9.18, 1.547, 6.279], [5.432, 9.958, 10.128], [6.654, 5.392, 6.534], [3.054, 5.283, 15.129], [1.61, 9.462, 11.998], [1.204, 1.643, 9.03], [0.193, 8.675, 11.891], [6.369, 9.651, 12.558], [5.653, 2.052, 12.667], [4.885, 2.959, 18.807], [7.882, 5.614, 7.539], [3.874, 9.891, 6.564], [2.011, 6.292, 9.028], [1.166, 3.471, 11.794], [6.539, 6.289, 10.233], [5.508, 2.968, 6.396], [2.508, 5.724, 12.337], [10.183, 0.298, 5.929], [0.75, 9.684, 6.492], [4.953, 0.424, 5.861], [7.777, 7.292, 9.801], [9.308, 1.839, 7.877], [2.412, 4.43, 11.385], [9.972, 0.178, 10.19], [3.739, 3.578, 11.684], [0.666, 5.363, 5.42], [6.073, 1.426, 6.543], [3.725, 6.947, 6.726], [9.153, 5.271, 6.694], [5.13, 4.514, 8.534], [2.26, 4.862, 9.801], [0.134, 2.89, 12.887], [10.303, 4.247, 6.236], [4.221, 5.457, 6.268], [9.613, 2.822, 10.037], [0.909, 0.105, 9.449], [7.614, 0.876, 10.874], [6.336, 4.776, 9.631], [3.804, 10.355, 8.128], [3.871, 8.248, 18.325], [2.442, 7.147, 5.79], [4.506, 8.368, 6.489], [0.769, 9.697, 8.126], [0.193, 8.203, 6.026], [6.769, 9.946, 11.056], [4.443, 0.797, 17.393], [7.91, 7.113, 8.19], [4.909, 0.551, 9.077], [2.777, 8.579, 12.698], [7.689, 4.542, 8.76], [4.528, 1.796, 10.057], [3.37, 6.848, 8.322], [1.338, 0.212, 12.975], [9.24, 6.849, 10.301], [9.144, 1.421, 10.811], [0.873, 6.616, 24.005], [0.865, 2.613, 22.437], [0.873, 5.139, 22.622], [4.371, 1.362, 24.018], [0.341, 1.549, 18.244], [4.269, 2.698, 16.898], [2.623, 5.465, 24.438], [0.876, 2.423, 20.121], [5.726, 3.048, 15.553], [7.85, 3.624, 18.696], [6.121, 4.025, 22.911], [6.123, 0.213, 24.444], [0.87, 1.358, 24.017], [7.869, 10.392, 22.623], [2.564, 1.317, 20.039], [9.496, 1.284, 20.332], [2.658, 9.081, 20.833], [4.284, 4.808, 17.61], [6.056, 4.795, 18.881], [4.384, 2.009, 20.456], [7.872, 6.614, 24.008], [4.368, 7.862, 22.43], [0.871, 10.394, 22.616], [9.428, 5.046, 19.116], [2.62, 2.655, 24.392], [7.866, 2.615, 22.432], [0.771, 9.223, 18.586], [9.629, 10.366, 18.886], [6.124, 7.905, 24.385], [7.871, 1.363, 24.016], [4.372, 10.39, 22.629], [2.621, 4.023, 22.916], [9.506, 3.824, 20.785], [2.312, 6.639, 20.178], [4.915, 8.92, 16.085], [6.211, 1.126, 20.296], [6.121, 9.276, 22.913], [9.62, 9.279, 22.902], [9.957, 1.817, 16.399], [2.825, 5.047, 19.211], [6.45, 6.019, 16.971], [4.372, 6.609, 24.013], [2.615, 7.908, 24.383], [9.614, 2.659, 24.394], [7.867, 7.864, 22.423], [0.921, 8.09, 20.264], [2.77, 3.729, 20.744], [9.622, 5.47, 24.436], [4.371, 5.138, 22.622], [0.872, 4.158, 19.034], [9.622, 7.91, 24.373], [4.205, 7.859, 20.246], [4.368, 2.611, 22.432], [2.62, 9.276, 22.908], [7.784, 8.475, 16.104], [0.764, 0.373, 15.718], [9.898, 6.707, 20.099], [6.065, 8.598, 20.694], [7.957, 7.866, 20.292], [9.623, 0.215, 24.433], [6.122, 5.463, 24.436], [9.637, 9.156, 20.759], [7.966, 9.117, 18.757], [7.746, 2.412, 20.381], [2.617, 0.213, 24.436], [7.516, 6.079, 19.539], [7.871, 5.142, 22.62], [0.874, 7.864, 22.419], [6.118, 2.656, 24.387], [9.62, 4.027, 22.917], [6.175, 3.784, 20.796], [0.682, 5.847, 14.732], [6.687, 1.99, 14.362], [2.462, 8.005, 15.427], [8.541, 0.735, 17.337], [2.368, 3.066, 16.572], [8.429, 2.111, 14.924], [4.734, 9.431, 13.965], [8.54, 6.161, 14.434], [9.345, 6.238, 17.378], [4.268, 6.802, 16.511], [10.384, 6.236, 12.391], [1.452, 4.714, 16.203], [10.281, 3.81, 16.454], [6.27, 0.396, 15.048], [2.82, 9.755, 16.962], [8.025, 6.717, 16.208], [1.935, 5.933, 17.485], [9.641, 1.75, 12.324], [4.699, 5.931, 19.847], [1.008, 2.37, 14.196], [3.181, 0.529, 14.823], [9.668, 4.04, 13.458], [2.751, 6.84, 13.91], [6.489, 10.018, 17.184], [4.544, 7.099, 14.079]]}, "notes_on_the_results": {"known_limit": "Where our DFT code holds a lanthanide's 4f shell in the core, it uses pslibrary's PAW files with an added f projector. That projector was set by agreement with VASP, so a repeat in VASP isn't wholly independent. "}, "run_times": ["melt and quench of 2 cells with the learned potential PET-MAD, 64 runs (168 atoms): 2,110 to 5,756 s each on 4 vCPUs (AMD EPYC, Intel Xeon).", "r²SCAN relaxation in our DFT code, 128 runs (168 atoms): 141 to 1,227 s each on 16 vCPUs (AMD EPYC, Intel Xeon).", "HSE06 single point in our DFT code, 4 runs (168 atoms): 643 to 1,823 s each on 16 vCPUs (AMD EPYC, Intel Xeon)."]}